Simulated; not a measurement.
{"formula": "ThPtPb", "space_group": "F-43m", "property": "relaxed structure and formation energy", "method": {"name": "r²SCAN", "program": "our DFT code", "known_error": "On alloys and other crystals with few anions or none in our tests, it missed measured formation enthalpies by 0.05 eV per atom and volumes by 1.5% on average. Its competing phases and elements may have used any of our builds. Put on one zero, their energies agreed within 0.13 meV per atom in nine of ten, but about one magnetic run in fifty ended in another state."}, "notes": ["A learned potential took the relaxation's first steps, and DFT finished it. No distortion of lower symmetry was looked for, except any that an order of spins or orbitals brings, so the crystal may be unstable against one.", "The values with spin–orbit coupling rest on a further run, with no atom moved. All the others leave it out. In our tests on ThN and ThTe, the coupling raised the formation energy by 0.01 eV per atom in our DFT code, but by 0.06 and 0.03 in VASP.", "The hull is built from a list of measured and predicted phases of these elements, in the same method. Most of those were relaxed by a learned potential and then loosely by DFT, which in a few left the potential's cell as it was.", "In our tests the cohesive energies of 22 transition metals missed by 0.4 eV per atom on average, and a compound carries its elements' errors in proportion.", "In our tests the cohesive energies of Th to Cm missed by up to 1 eV per atom.", "Without spin–orbit coupling, which lowers free atoms of Tl, Pb, Bi and Po, the cohesive energy is too high.", "The formation energy is relative to fcc Th, fcc Pt and fcc Pb.", "Our list of phases has no other structure of this formula, so none was compared.", "Thorium has no stable isotope, so this crystal is radioactive."], "caution": "Some of these results are doubtful; see the notes after them.", "values": {"formation_energy_eV_per_atom": -1.034, "energy_above_hull_meV_per_atom": 0, "cohesive_energy_eV_per_atom": 5.85, "band_gap_eV": 0.0, "states_at_fermi_level_per_eV_per_atom": 0.002, "unenhanced_sommerfeld_coefficient_mJ_per_K2_per_mol_of_atoms": 0.004, "density_g_per_cm3": 13.04, "volume_Å3_per_atom": 26.93, "magnetic_order": "none", "formation_energy_with_spin_orbit_eV_per_atom": -1.031, "band_gap_with_spin_orbit_eV": 0.0, "states_at_fermi_level_with_spin_orbit_per_eV_per_atom": 0.007, "dimensions_of_bonding": 3, "is_polar": false, "nearest_neighbours_Å": {"Pt–Pb": 2.97, "Th–Pt": 2.97}, "neighbours": {"Th": "4 Pt at 2.97 Å and 6 Pb at 3.43 Å", "Pt": "4 Th at 2.97 Å and 4 Pb at 2.97 Å", "Pb": "4 Pt at 2.97 Å and 6 Th at 3.43 Å"}, "lowest_mixture_of_other_formulas": [{"formula": "Th2Pt2Pb", "space_group": "P4/mbm", "share_of_atoms": 0.833, "formation_energy_eV_per_atom": -1.151, "structure_is_from": "OQMD"}, {"formula": "Pb", "share_of_atoms": 0.167}], "energy_above_that_mixture_meV_per_atom": -75}, "structure": {"cell": {"a": 6.862}, "sites": [["Th", "4a", 0, 0, 0], ["Pt", "4c", 0.25, 0.25, 0.25], ["Pb", "4b", 0.5, 0.5, 0.5]], "relaxed_in": "r²SCAN", "before_relaxation": {"source": "a calculated one from the Alexandria database", "space_group": "F-43m", "cell": {"a": 6.886}, "sites": [["Th", "4a", 0, 0, 0], ["Pt", "4c", 0.25, 0.25, 0.25], ["Pb", "4b", 0.5, 0.5, 0.5]]}}, "notes_on_the_results": {"notes": ["The states at the Fermi level are averaged over about 0.1 eV. The mesh of k-points doesn't resolve so few, so they and the Sommerfeld coefficient are only rough.", "The relaxed crystal is itself among the listed phases, one built by analogy with a form of ThPtSn.", "No lower state came from starting with parallel spins.", "Any gap is under 0.05 eV, as the valence and conduction bands touch or nearly do. They are at most 0.01 eV apart.", "With spin–orbit coupling it has no gap, as the valence and conduction bands touch. Without it there is none, as they touch.", "Its bands, in r²SCAN, touch or overlap only slightly, and that functional can close a real gap."]}, "run_times": {"relaxation_and_ground_state": ["The learned potential PET-MAD, first guess at the structure, which DFT may not use (3 atoms): 12 s on 4 vCPUs (Intel Xeon).", "Our DFT code, r²SCAN single point, 4 runs (3 atoms): from 4 s (432 k-points, light settings) to 8 s (432 k-points, spin-polarised, light settings) on 4 vCPUs (Intel Xeon), summing to 26 s.", "Our DFT code, r²SCAN relaxation, 2 runs (3 atoms): 12 s (8×8×8 k-mesh, 3 steps) and 14 s (14×14×14 k-mesh, 4 steps) on 4 vCPUs (Intel Xeon).", "Our DFT code, r²SCAN single point with band energies, 3 runs (3 atoms, 8×8×8 k-mesh): from 7 s (bands at 108 k-points) to 13 s (bands at 298 k-points) on 4 vCPUs (Intel Xeon), summing to 27 s.", "Our DFT code, r²SCAN single point with density of states (3 atoms, 12×12×12 k-mesh): 14 s on 4 vCPUs (Intel Xeon).", "Our DFT code, r²SCAN+SOC single point with density of states (3 atoms, 12×12×12 k-mesh): 17 s on 16 vCPUs (Intel Xeon).", "Our DFT code, r²SCAN+SOC single point with band energies (3 atoms, 12×12×12 k-mesh, bands at 8 k-points): 25 s on 4 vCPUs (Intel Xeon).", "Together these used 13 vCPU-minutes."]}}